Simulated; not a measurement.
{"formula": "Ca2LaTaO6", "space_group": "Pc", "property": "electronic permittivity and Born charges", "method": {"name": "HSE06 perturbation theory, with the ions held, on the structure from r²SCAN", "program": "dft", "known_error": "In our tests of HSE06 on 19 crystals without moments, the electronic permittivity was typically 2% from the measured one, and at worst 35% too low."}, "notes": ["The indices and the reflectance, at normal incidence, hold well below the gap and above the vibrations, and the polarisability is by Clausius and Mossotti's relation. A single permittivity is a mean over directions, and the single index and the reflectance follow from the mean electronic permittivity. The principal indices are listed lowest first, and the birefringence is their spread.", "Tensors have x along a and y in the plane of a and b, and a Born tensor is that of the atom at its site's listed position, with a row for each direction of the field. An element's sites are numbered in the structure's order.", "The structure's stability wasn't tested in HSE06.", "The values leave out spin–orbit coupling.", "The remaining notes are on the crystal's structure and ground state.", "In a wide-gap oxide of Ti, V, Nb, Ta, Mo or W, the gap in r²SCAN is typically 0 to 15% below the measured edge of absorption, by our tests."], "structure": {"cell": {"a": 5.661, "b": 5.901, "c": 9.926, "beta": 124.64}, "sites": [["Ca", "2a", 0, 0.1954, 0], ["Ca", "2a", 0.2287, 0.2478, 0.7458], ["La", "2a", 0.4611, 0.3029, 0.4909], ["Ta", "2a", 0.7268, 0.2476, 0.2435], ["O", "2a", 0.0669, 0.068, 0.2984], ["O", "2a", 0.3899, 0.4278, 0.1931], ["O", "2a", 0.4829, 0.0307, 0.6759], ["O", "2a", 0.6167, 0.2979, 0.0162], ["O", "2a", 0.8459, 0.1951, 0.4742], ["O", "2a", 0.9691, 0.4708, 0.8132]], "relaxed_in": "r²SCAN", "starting_structure": "a calculated one from the Materials Project"}, "values": {"electronic_permittivity": 3.87, "refractive_index": 1.97, "principal_refractive_indices": [1.946, 1.971, 1.983], "birefringence": 0.037, "reflectance_below_the_gap": 0.106, "electronic_polarisability_Å3_per_formula_unit": 15.9, "electronic_permittivity_tensor": [[3.92, 0, 0.05], [0, 3.89, 0], [0.05, 0, 3.8]], "born_charges_e": [{"site": "Ca1", "mean": 2.44, "tensor": [[2.52, 0.13, 0.11], [0.06, 2.48, 0.06], [-0.05, 0.17, 2.33]]}, {"site": "Ca2", "mean": 2.66, "tensor": [[2.61, 0.19, -0.22], [-0.05, 2.76, 0.09], [0.13, 0.15, 2.6]]}, {"site": "La", "mean": 4.08, "tensor": [[4.25, 0.24, 0.23], [0.32, 4.13, 0.01], [-0.08, 0.32, 3.84]]}, {"site": "Ta", "mean": 6.13, "tensor": [[6.26, 0.15, 0.01], [0.38, 6.05, -0.17], [0.33, 0.02, 6.08]]}, {"site": "O1", "mean": -2.59, "tensor": [[-3.2, 0.62, -0.56], [0.63, -2.49, -0.04], [-0.64, -0.1, -2.07]]}, {"site": "O2", "mean": -2.49, "tensor": [[-3.04, 0.69, -0.08], [0.67, -2.41, 0.33], [-0.11, 0.25, -2.01]]}, {"site": "O3", "mean": -2.63, "tensor": [[-2.26, 0.6, -0.13], [0.7, -3.52, 0.87], [-0.16, 0.89, -2.11]]}, {"site": "O4", "mean": -2.52, "tensor": [[-1.99, 0.16, 0.45], [0.18, -2.22, 0.4], [0.46, 0.39, -3.34]]}, {"site": "O5", "mean": -2.59, "tensor": [[-2.74, 0.23, 0.68], [0.22, -1.74, 0.25], [0.6, 0.24, -3.29]]}, {"site": "O6", "mean": -2.49, "tensor": [[-2.41, 0.67, -0.49], [0.64, -3.04, 0.31], [-0.49, 0.33, -2.04]]}]}, "ground_state": {"method": "r²SCAN", "program": "dft", "energy_above_hull_meV_per_atom": 0, "magnetic_order": "none"}, "run_times": {"this_property": ["HSE06 single point (20 atoms, 12 k-points): 13 s on 16 vCPUs (AMD EPYC).", "HSE06 DFPT permittivity and Born charges with their ground state (20 atoms, 12 k-points, further k-points of its own for the field's response): 60 s on 16 vCPUs (AMD EPYC).", "Together these used 19 vCPU-minutes."]}}